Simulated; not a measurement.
{"property": "migration barrier of a dopant or an impurity", "host": "Ru", "host_structure": "hcp", "guest": "V", "defect": "V on a site of Ru, paired with a vacancy of Ru", "definition": "The highest point of the lowest path that was found on which the guest can travel without end in at least one direction, counted from the defect's lowest form (a form is a relaxed local minimum). As for diffusion in equilibrium, the path needn't pass through that form, though a guest that starts there has to get out of it first. Only paths on which the vacancy stays within 3.8 Å of the guest's site count, so the path has any way that the vacancy needs round the guest as well as their exchange. It leaves out the energy to form the vacancy.", "method": "Plane-wave PAW DFT in our DFT code, on the host's r²SCAN lattice, with the supercell fixed and all atoms free. Forms were relaxed from many starts and joined by climbing-image elastic bands, in r²SCAN at 420 eV, in 96 sites with 2×2×2 k-points. In all it took 9 relaxations and 16 bands in r²SCAN. r²SCAN's barrier is from single points on the deciding structures, at 520 eV with 4×4×4 k-points. The moments were free, from one start in which none was reversed. There is no zero-point, thermal, spin–orbit or added dispersion term.", "known_errors": "r²SCAN missed 10 measured activation energies of solutes in Cu and Al by 0.23 eV on average (at worst 0.56 too low). No other host was checked. The search can miss a lower form or path. A second one, with other random starts and twice the effort, moved 3 of 97 barriers by over 0.1 eV. VASP, on the same structures, came within 0.02 eV of 18 r²SCAN barriers of closed-shell defects in hosts with a gap, on average, and 0.11 at worst.", "migration_barrier_eV": {"r2SCAN": 2.03}, "r2SCAN_barrier_is_for_travel": "in all three dimensions", "highest_hop_in_which_the_guest_moves": {"top_over_the_lowest_form_eV": {"r2SCAN": 1.09}, "top_over_its_own_lower_end_in_r2SCAN_as_relaxed_eV": 1.16}, "diffusion_by_thermal_vacancies": {"about": "The activation energy is the formation energy, less the binding (positive if they attract), plus the migration barrier, all in r²SCAN.", "r2SCAN_vacancy_formation_eV": 2.89, "r2SCAN_binding_of_the_lowest_pair_eV": -0.02, "r2SCAN_activation_energy_eV": 4.94}, "directions": {"about": "These are r²SCAN's as relaxed, and those by extent count from form A. Directions and planes are in the conventional cell, and stand for their equivalents, which together may span more dimensions than one path does. All but the lowest had a lighter search, and so are upper bounds.", "r2SCAN_barriers_by_extent_of_travel_eV": {"in all three dimensions": 2.09}}, "path": {"about": "Structures and energies here are r²SCAN's as relaxed, before the final single points, and energies count from form A. A letter stands for all of a form's copies by symmetry, and a hop may be taken either way. Up to five of the lowest forms are listed, with those on the path. Other atoms than those named may lie well off their sites.", "forms": {"A": {"r2SCAN_energy_eV": 0.0, "is": "V on a site of Ru, with a site of Ru empty 3.8 Å from its own. Nearest to the guest are 12 Ru at 2.62 to 2.72 Å."}, "B": {"r2SCAN_energy_eV": 0.04, "is": "V on a site of Ru, with a site of Ru empty 2.6 Å from its own. Nearest to the guest are 11 Ru at 2.61 to 2.74 Å."}, "C": {"r2SCAN_energy_eV": 0.1, "is": "V on a site of Ru, with a site of Ru empty 2.7 Å from its own. Nearest to the guest are 11 Ru at 2.61 to 2.78 Å."}}, "hops": [{"hop": 1, "between": ["B", "C"], "largest_moves": "Ru by 2.6 Å", "r2SCAN_energies_along_it_eV": [0.04, 0.48, 1.53, 2.09, 1.45, 0.51, 0.15], "is_the_highest": true}, {"hop": 2, "between": ["B", "B"], "largest_moves": "V by 2.5 Å", "r2SCAN_energies_along_it_eV": [0.04, 0.3, 0.92, 1.2, 0.88, 0.29, 0.04]}], "a_sequence_of_hops_that_repeats": [1, 1, 2], "at_the_highest_saddle": "Nearest to the guest are 1 Ru at 2.29 Å and 9 Ru at 2.52 to 2.76 Å.", "r2SCAN_top_of_the_lowest_path_found_that_passes_through_A_as_relaxed_eV": 2.32}, "r2SCAN_as_relaxed_by_sites_in_the_supercell_eV": {"96": 2.09}, "structures": {"about": "The cells are the host's r²SCAN ones. The atoms are those within 4.5 Å of the guest, in Å from it, as r²SCAN relaxed them. The saddle needn't lie beside the lowest form.", "space_group": "P6_3/mmc (194)", "conventional_cell_ang": [[2.704, 0.0, 0.0], [-1.352, 2.342, 0.0], [0.0, 0.0, 4.261]], "supercell_ang": [[10.817, 0.0, 0.0], [-5.408, 9.368, 0.0], [0.0, 0.0, 12.784]], "lowest_form": ["V 0.00 0.00 0.00", "Ru 1.34 -0.77 2.11", "Ru 1.34 -0.77 -2.11", "Ru -1.36 -0.77 2.11", "Ru -0.01 1.57 -2.11", "Ru -0.02 1.57 2.12", "Ru -1.36 -0.77 -2.13", "Ru -1.35 -2.34 -0.01", "Ru 1.34 -2.35 -0.01", "Ru -2.71 0.01 -0.01", "Ru 1.38 2.33 0.01", "Ru 2.71 0.04 0.00", "Ru -1.37 2.35 -0.01", "Ru -0.01 -3.11 2.12", "Ru 2.69 1.56 -2.14", "Ru -0.01 -3.11 -2.14", "Ru -2.72 1.57 2.12", "Ru -2.72 1.57 -2.14", "Ru 0.00 0.01 4.23", "Ru 0.00 0.01 -4.26"], "highest_saddle": ["V 0.00 0.00 0.00", "Ru 1.97 -0.35 1.12", "Ru -1.24 -0.80 -2.05", "Ru 0.14 1.56 -2.03", "Ru 1.51 -0.77 -1.97", "Ru -2.62 0.00 0.09", "Ru -1.20 -0.77 2.20", "Ru -1.22 2.33 0.09", "Ru -1.21 -2.36 0.10", "Ru 0.17 1.53 2.21", "Ru 1.52 2.31 0.11", "Ru 1.46 -2.47 0.02", "Ru -2.57 1.55 -2.04", "Ru -2.56 1.56 2.23", "Ru 0.11 -3.14 -2.05", "Ru 2.84 1.53 -2.03", "Ru 0.14 -3.12 2.22", "Ru 2.87 1.65 2.29", "Ru 0.15 -0.01 -4.14", "Ru 0.17 -0.02 4.35"]}, "warnings_in_any_run_including_those_set_aside": {"cutoff_below_recommended": "The cutoff of 420 eV is below the recommended 500 eV.", "lost_moment": "An atom or the cell lost its initial magnetic moment.", "neb_end_point": "The last end point has a residual force of 0.17 eV/Å, so the barrier from this end point is underestimated."}, "run_times": ["a stretch of the search, which is many r²SCAN relaxations and elastic bands, in our DFT code, 3 runs (95 atoms): 1,684 to 6,337 s each on 32 vCPUs (AMD EPYC).", "r²SCAN single point, at the higher cutoff and on the finer mesh, in our DFT code, 6 runs (95 atoms): 677 to 807 s each on 16 vCPUs (AMD EPYC).", "r²SCAN single point, at the higher cutoff and on the finer mesh, in our DFT code, 6 runs (95 atoms): 394 to 489 s each on 32 vCPUs (AMD EPYC).", "r²SCAN relaxation and single point of a cell without the pair, in our DFT code, 3 runs (95 to 96 atoms): 349 to 795 s each on 16 vCPUs (AMD EPYC).", "r²SCAN relaxation and single point of a cell without the pair, in our DFT code (96 atoms): 476 s on 32 vCPUs (AMD EPYC)."]}